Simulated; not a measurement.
{"formula": "Er4(Te4O10)(SO4)4", "space_group": "P-1", "property": "electric field gradients and quadrupole couplings", "method": {"name": "r²SCAN", "program": "our DFT code", "known_error": "In our tests on 74 crystals, 83 quadrupole couplings of various elements lay typically 10% from the measured ones, and within 25% four times in five, though small ones can be far off."}, "notes": ["The gradients are for atoms at rest. Vzz is the tensor's principal value of largest size. A coupling is the size of eQVzz/h, for the isotope's tabulated quadrupole moment Q (Stone, IAEA, INDC(NDS)-0833, 2021). A site's number counts its element's sites in the structure's order.", "Spin–orbit coupling is left out, which can move the gradients at and beside Te. In our tests it moved some heavy elements' by next to nothing, and Bi's in Bi₂Se₃ by over half.", "Any hyperfine field from the 4f moments of Er is left out.", "The remaining notes are on the crystal's structure and ground state.", "Er is calculated as trivalent, with its 4f electrons held in the core, so their moment and levels are left out. Its PAW file is pslibrary's, regenerated with an added f projector that was set by agreement with VASP.", "The gap in r²SCAN is usually too narrow, but the 4f levels that are left out, above all Pr's and Tb's, can really lie inside a wide gap, and make the real one narrower still.", "The ground state's values with spin–orbit coupling are our DFT code's without it, plus the changes that VASP finds in r²SCAN, since our DFT code can't add it with our PAW files that hold 4f electrons in the core."], "caution": "Some of these results are doubtful; see the notes after them.", "values": {"sites": {"Er1": {"Vzz_1e21_V_per_m2": null}, "Er2": {"Vzz_1e21_V_per_m2": null}, "Te1": {"Vzz_1e21_V_per_m2": -50.5, "asymmetry": 0.32}, "Te2": {"Vzz_1e21_V_per_m2": -56.8, "asymmetry": 0.49}, "S1": {"Vzz_1e21_V_per_m2": -0.81, "asymmetry": 0.98, "isotope": "33S", "quadrupole_coupling_size_MHz": 1.37, "highest_NQR_line_MHz": 0.784}, "S2": {"Vzz_1e21_V_per_m2": 0.43, "asymmetry": 0.67, "isotope": "33S", "quadrupole_coupling_size_MHz": 0.726, "highest_NQR_line_MHz": 0.389}, "O1": {"Vzz_1e21_V_per_m2": 13.9, "asymmetry": 0.09, "Vzz_axis": "towards a neighbouring S", "isotope": "17O", "quadrupole_coupling_size_MHz": 8.6, "highest_NQR_line_MHz": 2.58}, "O2": {"Vzz_1e21_V_per_m2": 11.6, "asymmetry": 0.11, "Vzz_axis": "towards a neighbouring Te", "isotope": "17O", "quadrupole_coupling_size_MHz": 7.2, "highest_NQR_line_MHz": 2.15}, "O3": {"Vzz_1e21_V_per_m2": 14.0, "asymmetry": 0.15, "Vzz_axis": "towards a neighbouring S", "isotope": "17O", "quadrupole_coupling_size_MHz": 8.7, "highest_NQR_line_MHz": 2.6}, "O4": {"Vzz_1e21_V_per_m2": 13.7, "asymmetry": 0.1, "Vzz_axis": "towards a neighbouring S", "isotope": "17O", "quadrupole_coupling_size_MHz": 8.47, "highest_NQR_line_MHz": 2.54}, "O5": {"Vzz_1e21_V_per_m2": 13.8, "asymmetry": 0.03, "Vzz_axis": "towards a neighbouring S", "isotope": "17O", "quadrupole_coupling_size_MHz": 8.56, "highest_NQR_line_MHz": 2.57}, "O6": {"Vzz_1e21_V_per_m2": 13.8, "asymmetry": 0.02, "Vzz_axis": "towards a neighbouring S", "isotope": "17O", "quadrupole_coupling_size_MHz": 8.52, "highest_NQR_line_MHz": 2.55}, "O7": {"Vzz_1e21_V_per_m2": 13.7, "asymmetry": 0.11, "Vzz_axis": "towards a neighbouring S", "isotope": "17O", "quadrupole_coupling_size_MHz": 8.48, "highest_NQR_line_MHz": 2.54}, "O8": {"Vzz_1e21_V_per_m2": 10.5, "asymmetry": 0.35, "Vzz_axis": "towards a neighbouring Te", "isotope": "17O", "quadrupole_coupling_size_MHz": 6.52, "highest_NQR_line_MHz": 1.91}, "O9": {"Vzz_1e21_V_per_m2": 10.7, "asymmetry": 0.2, "Vzz_axis": "towards a neighbouring Te", "isotope": "17O", "quadrupole_coupling_size_MHz": 6.61, "highest_NQR_line_MHz": 1.97}, "O10": {"Vzz_1e21_V_per_m2": 13.9, "asymmetry": 0.03, "Vzz_axis": "towards a neighbouring S", "isotope": "17O", "quadrupole_coupling_size_MHz": 8.58, "highest_NQR_line_MHz": 2.57}, "O11": {"Vzz_1e21_V_per_m2": 9.91, "asymmetry": 0.74, "Vzz_axis": "at 19° to its shortest bond (to Te)", "isotope": "17O", "quadrupole_coupling_size_MHz": 6.14, "highest_NQR_line_MHz": 1.69}, "O12": {"Vzz_1e21_V_per_m2": 10.1, "asymmetry": 0.86, "Vzz_axis": "at 22° to its shortest bond (to Te)", "isotope": "17O", "quadrupole_coupling_size_MHz": 6.27, "highest_NQR_line_MHz": 1.7}, "O13": {"Vzz_1e21_V_per_m2": 13.8, "asymmetry": 0.09, "Vzz_axis": "towards a neighbouring S", "isotope": "17O", "quadrupole_coupling_size_MHz": 8.55, "highest_NQR_line_MHz": 2.56}}}, "structure": {"cell": {"a": 5.372, "b": 8.255, "c": 13.288, "alpha": 88.66, "beta": 87.47, "gamma": 72.76}, "sites": [["Er", "2i", 0.0953, 0.2305, 0.3794], ["Er", "2i", 0.2344, 0.2251, 0.8737], ["Te", "2i", 0.4494, 0.5731, 0.3637], ["Te", "2i", 0.4582, 0.4454, 0.1163], ["S", "2i", 0.1136, 0.0843, 0.1262], ["S", "2i", 0.269, 0.0778, 0.6212], ["O", "2i", 0.0512, 0.1888, 0.2183], ["O", "2i", 0.1303, 0.5883, 0.1325], ["O", "2i", 0.105, 0.9819, 0.893], ["O", "2i", 0.1497, 0.1657, 0.7144], ["O", "2i", 0.1532, 0.1968, 0.043], ["O", "2i", 0.1519, 0.9443, 0.5973], ["O", "2i", 0.2188, 0.2065, 0.5387], ["O", "2i", 0.2549, 0.5649, 0.577], ["O", "2i", 0.3095, 0.4023, 0.3317], ["O", "2i", 0.3551, 0.9443, 0.139], ["O", "2i", 0.3905, 0.4061, 0.9621], ["O", "2i", 0.4091, 0.4189, 0.7728], ["O", "2i", 0.4478, 0.9941, 0.3679]], "relaxed_in": "r²SCAN", "starting_structure": "a measured one from the Crystallography Open Database"}, "ground_state": {"method": "r²SCAN", "program": "our DFT code", "energy_above_hull_meV_per_atom": 0, "magnetic_order_without_4f_moments": "none"}, "notes_on_the_results": {"notes": ["In 10²¹ V/m², Vzz comes out as +6.17 (asymmetry 0.74) at Er1 and +10.9 (asymmetry 0.73) at Er2. That isn't given as a value, since the 4f electrons are frozen as a round shell, which leaves out their own gradient.", "By Löwdin's projections, O1's p orbital along the axis of Vzz holds 1.45 electrons, and the two across it 1.79 each on average; O10's p orbital along the axis of Vzz holds 1.45 electrons, and the two across it 1.79 each on average; O3's p orbital along the axis of Vzz holds 1.45 electrons, and the two across it 1.79 each on average. These counts move charge from anions to cations, so they compare only between sites with like neighbours, and to about 0.03 electron. In our tests such counts followed large changes of a gradient, but not always those of about 10%.", "Where the asymmetry is near 1, Vzz's sign and axis say little."]}, "run_times": {"this_property": ["Our DFT code, r²SCAN single point with electric field gradients (38 atoms, 84 k-points): 35 s on 16 vCPUs (AMD EPYC).", "Our DFT code, r²SCAN single point (38 atoms, 84 k-points): 54 s on 16 vCPUs (AMD EPYC).", "Together these used 24 vCPU-minutes."]}}